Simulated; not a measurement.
{"formula": "CaGeSiO5", "space_group": "C2/c", "property": "refractive index and optical absorption", "method": {"name": "r²SCAN by independent particles, moved to HSE06's gap, without excitons, local fields, phonons or spin–orbit coupling", "program": "dft", "known_error": "In our tests on 54 crystals with direct gaps over 1.2 eV, it missed the refractive index measured below the gap by 3% on average, while Abbe numbers were about a quarter too high, and absorption near the edge was often only half the measured."}, "notes": ["The remaining notes are on the crystal's structure and ground state.", "The gap in r²SCAN is typically 20 to 30% too narrow, by our tests."], "values": {"refractive_index_at_long_wavelengths": 1.76, "electronic_permittivity": 3.08, "refractive_index_at_589_nm": 1.77, "refractive_index_at_589_nm_by_polarisation": {"along a": 1.76, "perpendicular to the ab plane": 1.77, "along b": 1.79}, "birefringence_at_long_wavelengths": 0.036, "birefringence_at_589_nm": 0.037, "abbe_number": 66, "onset_of_direct_absorption_at_1_per_μm_eV": 6.23, "onset_above_band_gap_eV": 0.5, "onset_of_direct_absorption_at_10_per_μm_eV": 7.01, "direct_absorption_at_589_nm_per_μm": 0, "efficiency_of_an_ideal_solar_cell_0.5_μm_thick_by_direct_absorption_percent": 0.0}, "structure": {"cell": {"a": 6.483, "b": 8.606, "c": 6.767, "beta": 113.52}, "sites": [["Ca", "4e", 0, 0.3326, 0.25], ["Ge", "4a", 0, 0, 0], ["Si", "4e", 0, 0.6843, 0.25], ["O", "4e", 0, 0.0714, 0.25], ["O", "8f", 0.1014, 0.2063, 0.6121], ["O", "8f", 0.1887, 0.433, 0.9148]], "relaxed_in": "r²SCAN", "starting_structure": "a calculated one from the Open Quantum Materials Database"}, "ground_state": {"method": "r²SCAN", "program": "dft", "energy_above_hull_meV_per_atom": 0, "magnetic_order": "none"}, "notes_on_the_results": {"notes": ["Every transition is moved up by 1.19 eV, which makes the least direct gap 5.87 eV, as in HSE06. The band gap in HSE06 is 5.73 eV, and without phonons nothing is absorbed between the two.", "The transition across r²SCAN's least direct gap, at Γ, is forbidden or nearly so: its Kane energy 2|p|²/m is under 0.01 eV. The first transition at that point whose mean Kane energy is 1 eV or more lies 0.30 eV higher.", "Direct absorption that is under 1 per μm, but can still matter in a thick piece, begins at the least direct gap of 5.87 eV.", "Some polarisation reaches 1 per μm at 6.17 eV, and at 6.64 eV all of them do, a spread of 0.47 eV. The first polarisation lies at 34° from a and the last at 5° from c, 84° apart.", "Up to 13 eV, the mean ε₂, smoothed, has a peak of 4.3 at 10.9 eV.", "The onsets share the error of HSE06's gap. In our tests on crystals other than halides to which it gave 4 to 6 eV, HSE06 missed 14 measured band gaps by 0.4 eV on average, nearly always too narrow, and 28 edges of absorption by as much, either way."]}, "run_times": {"this_property": ["HSE06 single point with band energies (16 atoms, 30 k-points, bands at 5 k-points): 14 s on 16 vCPUs (AMD EPYC).", "r²SCAN single point with independent-particle optics, 2 runs (16 atoms, 100 k-points): 9 s (1 k-point for the optics, 38 empty bands) and 2.2 min (52 empty bands) on 4 vCPUs (AMD EPYC).", "Together these used 13 vCPU-minutes."]}}